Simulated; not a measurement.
{"formula": "LiVO2(TeO3)", "space_group": "P2_12_12_1", "property": "point defect", "of": {"defect": "O vacancy", "site": ["O", "4a", 0.1843, 0.6758, 0.0811]}, "method": {"name": "HSE06 supercell at one k-point, with the atoms held where r²SCAN left them after a search in PBEsol, and corrected for its size", "program": "VASP 6.6.1, with our DFT code for the band gap and the permittivities, and pydefect 0.10.1 for the correction", "known_error": "Seven anion vacancies' levels were 0.5 eV from measured ones on average."}, "notes": ["VASP then ran HSE06 on four of the defect's structures and on the perfect cell, with the atoms held. Those are the states that were stable in r²SCAN or might become so, and the hybrid hasn't tested any other charge. The valence-band top is the perfect cell's highest level, moved by r²SCAN's step from its k-point to the true top, and the gap of 4.0 eV is HSE06's by our DFT code. These values leave out spin–orbit coupling, which hardly changes the ground state's gap.", "Only the nearest neighbours are listed, so longer bonds may be left out.", "In such a compound of V, HSE06's gap may be too wide as well as too narrow, and the levels' depths err with it.", "The remaining notes are on the crystal's structure and ground state.", "In a chromate or an alkali metal's vanadate, the gap in r²SCAN can be too wide, as four were by 15 to 23% in our tests."], "caution": "Some of these results are doubtful; see the notes after them.", "structure": {"cell": {"a": 5.132, "b": 8.331, "c": 9.577}, "sites": [["Li", "4a", 0.037, 0.1195, 0.0262], ["V", "4a", 0.0419, 0.4767, 0.1482], ["Te", "4a", 0.037, 0.1845, 0.6466], ["O", "4a", 0.1589, 0.508, 0.3094], ["O", "4a", 0.1647, 0.0238, 0.5312], ["O", "4a", 0.1843, 0.6758, 0.0811], ["O", "4a", 0.2156, 0.1006, 0.8077], ["O", "4a", 0.2124, 0.3244, 0.0897]], "relaxed_in": "r²SCAN", "starting_structure": "a calculated one from the Materials Project"}, "values": {"host_band_gap_eV": 4.02, "stable_charges": [2, 1, 0], "further_charges_may_be_stable": true, "transition_levels": [{"charges": "+2/+1", "above_valence_band_eV": 1.87, "below_conduction_band_eV": 2.15}, {"charges": "+1/0", "above_valence_band_eV": null, "below_conduction_band_eV": null}]}, "ground_state": {"method": "r²SCAN", "program": "our DFT code", "energy_above_hull_meV_per_atom": 0, "magnetic_order": "none"}, "notes_on_the_results": {"notes": ["Charges from +2 to 0 were calculated, in a supercell of 64 atoms whose images lie 9.8 Å apart. There, at one mean-value k-point, away from Γ, VASP relaxed nine defect structures with PBEsol, and then, with r²SCAN, the best at each charge that the defect held. A relaxation stops, often at its first step in the second functional, once it is predicted to gain under 4 meV more in the first or 8 meV in the second, and that gain is counted. One that runs out of steps may have up to 50 meV left. The size correction (after Kumagai and Oba) uses a static permittivity of 11 to 21 by axis. Of three sites it is on the one that is lowest at a charge of +2, by 0.25 and 0.35 eV in PBEsol. Its other charges were started only there, and on another site its levels may differ. Of the five sites that O has, only three were calculated.", "As the Fermi level rises through the gap, the defect's charge goes from +2 to +1, then 0. (+2/+1) lies 1.87 eV above the valence-band top and 2.15 eV below the conduction-band bottom. (+1/0) isn't settled: at a charge of 0, a further electron may well be held like the one before it, but this method can't show by how much. It isn't known whether the defect can turn negative.", "Counting from the valence-band top, the study from r²SCAN's energies, in the same gap, has (+2/+1) at 2.27 eV; (+1/0) at 3.48 eV.", "At a charge of +2, one O atom nearby moves 1.4 Å, to lie between two empty sites, and then has 1 V at 1.81 Å and 1 Te at 1.92 Å. At a charge of +1, with one unpaired electron and 87% of the atoms' spin on one V, one O atom nearby moves 1.3 Å, to lie between two empty sites, and then has 1 V at 1.81 Å and 1 Te at 1.91 Å.", "At a charge of +2, HSE06 leaves a force of 0.7 eV/Å, net of any in the perfect cell, on an atom, so that state might gain up to some tenths of an eV by relaxing.", "These further numbers aren't settled. By HSE06's own states, at +2, +1 and 0, (+1/0) lies 0.15 eV inside the conduction band.", "The remaining notes are on the crystal's structure and ground state.", "Learned potentials relaxed some other structures of this formula and put them higher, and DFT didn't calculate them, so one may still be lower."]}, "run_times": {"this_property": ["Our DFT code, r²SCAN single point (32 atoms, 24 k-points): 14 s on 4 vCPUs (Intel Xeon).", "Our DFT code, HSE06 single point (32 atoms, 45 k-points): 3.2 min on 16 vCPUs (Intel Xeon).", "Our DFT code, r²SCAN single point with band energies (32 atoms, 54 k-points, bands at 4 k-points): 7 s on 16 vCPUs (AMD EPYC).", "Our DFT code, r²SCAN DFPT Γ-point phonons, permittivity and Born charges with their ground state (32 atoms, 24 k-points, further k-points of its own for the field's response): 2.3 min on 16 vCPUs (Intel Xeon).", "pydefect, finite-size charge corrections, 14 runs: 1 to 4 s each on 4 vCPUs (AMD EPYC), summing to 33 s.", "Its runs, timed or not, include those on the perfect crystal, and the semilocal search for the defect's structures."]}}